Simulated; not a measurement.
{"formula": "Na3Tl3SnCl8", "space_group": "R-3m", "property": "band gap", "method": {"name": "HSE06, without phonons or spin–orbit coupling, but for the values that name the coupling", "program": "dft", "known_error": "In our tests on 150 semiconductors to which it gave 1 to 4 eV, HSE06 missed the measured gap by 0.3 eV on average, and was up to about 1 eV too narrow in ionic ones."}, "notes": ["HSE06's band edges were sought on its k-mesh, at points where the ground state's bands lie at or near their edges, and where its own levels pointed to a narrower gap. So a place that symmetry doesn't fix is usually taken from those bands, and is only rough.", "The change that spin–orbit coupling makes to the gap is from HSE06 made self-consistent with it.", "In our tests on five halides of Tl or Pb, HSE06's gap with the coupling was 0.4 to 1.0 eV narrower than the measured one.", "Coordinates of k are in the reciprocal axes of the conventional cell."], "structure": {"cell": {"a": 8.167, "c": 22.001}, "sites": [["Na", "9d", 0.5, 0, 0.5], ["Tl", "9e", 0.5, 0, 0], ["Sn", "3b", 0, 0, 0.5], ["Cl", "6c", 0, 0, 0.2364], ["Cl", "18h", 0.1688, 0.8312, 0.5704]], "relaxed_in": "r²SCAN+rVV10", "starting_structure": "a calculated one from the Alexandria database"}, "values": {"band_gap_eV": 3.15, "gap_type": "indirect", "valence_top_at": "near k = (0.35, 0.35, 0)", "conduction_bottom_at": "Γ", "least_direct_gap_eV": 3.6, "least_direct_gap_at": "Γ", "band_gap_with_spin_orbit_eV": 3.01, "least_direct_gap_with_spin_orbit_eV": 3.46}, "ground_state": {"method": "r²SCAN+rVV10", "program": "dft", "energy_above_hull_meV_per_atom": 52, "band_gap_eV": 2.56, "band_gap_with_spin_orbit_eV": 2.42, "magnetic_order": "none"}, "run_times": {"this_property": ["HSE06 single point with band energies, 2 runs (15 atoms): 13 s (2×2×2 k-mesh, bands at 1 k-point) and 22 s (25 k-points, bands at 4 k-points) on 16 vCPUs.", "HSE06+SOC single point with band energies (15 atoms, 2×2×2 k-mesh, bands at 1 k-point): 28 s on 16 vCPUs (AMD EPYC).", "Together these used 17 vCPU-minutes."]}}